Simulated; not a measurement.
{"formula": "Ba2TiS4", "space_group": "Pnma", "property": "point defect", "of": {"defect": "Ho on Ba's site", "site": ["Ba", "4c", 0.0246, 0.25, 0.1734]}, "method": {"name": "HSE06 supercell at one k-point, with the atoms held where r²SCAN+rVV10 left them after a search in PBEsol, and corrected for its size, with the 4f electrons of Ho held in the core, as many as Ho³⁺ has", "program": "VASP 6.6.1, with our DFT code for the band gap and the permittivities, and pydefect 0.10.1 for the correction", "known_error": "This sort of defect wasn't checked systematically, but donors' levels deeper than 0.1 eV were 0.3 eV from measured ones on average, and anion vacancies' 0.5 eV; any level at which the 4f shell of Ho gains or loses an electron is missing, and so is any charge that needs one."}, "notes": ["Charges from +1 to −1 were calculated, in a supercell of 56 atoms whose images lie 11.4 Å apart. There, at one mean-value k-point, away from Γ, VASP relaxed 13 defect structures with PBEsol, and then, with r²SCAN+rVV10, the best at each charge that the defect held. A relaxation stops, often at its first step in the second functional, once it is predicted to gain under 4 meV more in the first or 8 meV in the second, and that gain is counted. One that runs out of steps may have up to 50 meV left. The size correction (after Kumagai and Oba) uses a static permittivity of 12 to 20 by axis. Of two sites it is on the one that is lowest at a charge of +1, by 0.39 eV in PBEsol. Its other charges were started only there, and on another site its levels may differ.", "Only the nearest neighbours are listed, so longer bonds may be left out.", "The remaining notes are on the crystal's structure and ground state.", "The gap in r²SCAN+rVV10 is typically 20 to 30% too narrow, by our tests."], "caution": "Some of these results are doubtful; see the notes after them.", "values": {"host_band_gap_eV": 2.96, "stable_charges": [1, 0], "further_charges_may_be_stable": true, "transition_levels": [{"charges": "+1/0", "above_valence_band_eV": 2.54, "below_conduction_band_eV": 0.42}]}, "structure": {"cell": {"a": 9.083, "b": 6.815, "c": 12.329}, "sites": [["Ba", "4c", 0.0246, 0.25, 0.1734], ["Ba", "4c", 0.367, 0.25, 0.9168], ["Ti", "4c", 0.2721, 0.25, 0.5737], ["S", "4c", 0.0187, 0.25, 0.9067], ["S", "4c", 0.1927, 0.25, 0.4009], ["S", "8d", 0.1672, 0.5096, 0.6503]], "relaxed_in": "r²SCAN+rVV10", "starting_structure": "a measured one from the Crystallography Open Database"}, "ground_state": {"method": "r²SCAN+rVV10", "program": "our DFT code", "energy_above_hull_meV_per_atom": 0, "magnetic_order": "none"}, "notes_on_the_results": {"notes": ["VASP then ran HSE06 on four of the defect's structures and on the perfect cell, with the atoms held. Those are the states that were stable in r²SCAN or might become so, and the hybrid hasn't tested any other charge. The valence-band top is the perfect cell's highest level, moved by r²SCAN's step from its k-point to the true top, and the gap of 3.0 eV is HSE06's by our DFT code.", "As the Fermi level rises through the gap, the defect's charge goes from +1 to 0. (+1/0) lies 2.54 eV above the valence-band top and 0.42 eV below the conduction-band bottom. No negative state was found to be stable in the gap (but no starting structure put a second electron into the first one's distortion).", "Counting from the valence-band top, the study from r²SCAN+rVV10's energies, in the same gap, has (+1/0) at 2.48 eV. That study's energy at a charge of 0 isn't plain r²SCAN's, whose self-interaction tends to spread a carrier. The trapped electron's energy is taken from its orbital, as calculated in the same structure without that carrier.", "At a charge of +1, it has 8 S at 2.83 to 3.21 Å and 1 Ti at 3.68 Å, where Ba had 9 S at 3.15 to 3.57 Å and 1 Ti at 3.81 Å (of which 1 S is now 4.59 Å away), and lies 0.4 Å off the site, and one S atom has moved 0.9 Å towards the defect's site. At a charge of 0, with one unpaired electron and 78% of the atoms' spin on one Ti, it has 7 S at 2.69 to 3.39 Å and 1 Ti at 3.47 Å, where Ba had 9 S at 3.15 to 3.57 Å and 1 Ti at 3.81 Å (of which 2 S are now 3.55 to 4.44 Å away), and lies 0.5 Å off the site, and one S atom has moved 0.9 Å towards the defect's site.", "With self-interaction taken out, the study in r²SCAN traps an electron 0.48 eV from the conduction-band bottom, at a charge of 0. Methods can differ by half an eV or more on such a carrier, even on one structure.", "The 4f electrons of Ho are held in the core, so any band edge, level or trapping that they would bring is left out. At a charge of −1 the extra electrons spread widely from each of the search's usual starting structures that settled in PBEsol, whose conduction band lies too low. So four distorted starting structures were relaxed again at a k-point where that band lies 0.13 eV higher. The lowest structure that kept those electrons localised was relaxed in r²SCAN+rVV10 at the usual k-point, and kept them there too.", "HSE06 often makes so wide a gap too narrow, by a few tenths of an eV or, in the widest, by over 2 eV, so levels may lie further from one edge or both than is given, and one just inside the true gap may be missed.", "The remaining notes are on the crystal's structure and ground state.", "Learned potentials relaxed some other structures of this formula and put them higher, and DFT didn't calculate them, so one may still be lower."]}, "run_times": {"this_property": ["Our DFT code, r²SCAN single point (28 atoms, 18 k-points): 20 s on 4 vCPUs (AMD EPYC).", "Our DFT code, r²SCAN single point (28 atoms, 48 k-points): 13 s on 16 vCPUs (AMD EPYC).", "Our DFT code, r²SCAN single point with band energies, 2 runs (28 atoms, 18 k-points): 13 s (bands at 19 k-points) and 23 s (bands at 44 k-points) on 16 vCPUs (AMD EPYC).", "Our DFT code, HSE06 single point with band energies (28 atoms, 18 k-points, bands at 1 k-point): 3.7 min on 32 vCPUs (AMD EPYC).", "Our DFT code, r²SCAN single point with band energies (28 atoms, 32 k-points, bands at 4 k-points): 14 s on 16 vCPUs (AMD EPYC).", "Our DFT code, r²SCAN DFPT Γ-point phonons, permittivity and Born charges with their ground state (28 atoms, 24 k-points, further k-points of its own for the field's response): 1.8 min on 16 vCPUs (AMD EPYC).", "pydefect, finite-size charge corrections, 25 runs: 2 to 5 s each on 4 vCPUs (Intel Xeon), summing to 64 s.", "Its runs, timed or not, include those on the perfect crystal, and the semilocal search for the defect's structures."]}}